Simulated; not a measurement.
{"step": "Ir(Me-amd)(CO)2* → Ir(Me-amd)(CO)* + CO*", "abbreviations": {"Me-amd": "N,N'-dimethylacetamidinate, C4H9N2"}, "face": "Ir(111)", "about": "Part of a network of reactions for the thermal atomic layer deposition of Ir on itself. The slab was cut from the crystal at rev-vdW-DF2's lattice (a = 3.859 Å), and is 11.1 Å thick, with its lowest 67% of atoms held. In rev-vdW-DF2's tests of this slab with Cl, CO and an adatom, a finer k-mesh than the energies' moved an energy of adsorption by up to 0.02 eV (1.0%), a wider cell (where the site was the same) by 0.05 eV (2.3%), and more held layers by 0.06 eV (2.9%), where the percentages are of those energies' mean size.", "method": "Plane-wave PAW DFT in our DFT code. rev-vdW-DF2 made the structures and vibrations, from starts that learned potentials proposed, and r²SCAN+rVV10, optB88-vdW and RPBE are single points on those structures. optB88-vdW is close kin to rev-vdW-DF2, so their agreement shows little, and RPBE has no dispersion, so it binds large fragments too weakly. A star marks what is adsorbed. Each fragment is alone in its cell on a clean face, where a film that grows is crowded and rough. Energies are electronic, with no zero-point energy unless they say so. The slab is Ir150, with its lowest 100 atoms held, in a cell of 1.61 nm² by 27.5 Å, with a dipole correction. Its k-mesh is 2×2 shifted for structures and 3×3 shifted for energies, which are extrapolated from a Gaussian smearing of 0.2 eV. Each energy had a search for lower electronic states. rev-vdW-DF2's also tested for a magnet, and the other methods have spin only where it found one. Wavenumbers are with the slab held still, so by the reduced mass the stretch of a bond to one of its atoms is too low, by up to about half where that atom is much the lighter. Reactants and products are each at their lowest found, and apart, from runs that aren't among those timed here. For a metal complex that any cycle doses, a whole silane, H2, O2, O3 and N2O, that is only among the forms in which it lands from the gas. Free molecules and solids were relaxed in rev-vdW-DF2 too, in cells and meshes of their own, and each method has one cutoff for them and the slab. Atoms count as bonded within 1.22 times the sum of their covalent radii plus 0.1 Å, and hollows of different stacking aren't told apart.", "search": "The learned potential PET-MAD began 18 scans and 40 guesses with the bonds half made, and refined the lowest, which it also tried at 24 other places. Another learned potential climbed from 32 copies of the lowest tops. DFT tried 2 of the lowest paths, and a lower one may exist. Moves between sites and conformers are taken to be faster than the step. One calculator jumped between all these structures, which is the likely cause of any warning on its trajectory's energy.", "known_errors": ["Against 15 barriers of small molecules on Ru, Rh, Ir and NiAl, derived from measurements (three are those of functionals that match molecular beams, one of them RPBE), the mean absolute error was 0.41 eV (46% of the mean size) in rev-vdW-DF2, 0.50 (55%) in r²SCAN+rVV10, 0.35 (39%) in optB88-vdW and 0.16 (18%) in RPBE. On average rev-vdW-DF2 put the 7 from the gas 0.56 eV (77%) too low, the 5 splittings on the surface 0.29 eV (31%) too low and the 3 recombinations 0.28 eV (22%) too high. In rev-vdW-DF2, 29 differences between them of over 0.2 eV (0.87 on average) were 58% off, and 86% had the right sign. So rev-vdW-DF2 missed our pass mark (0.2 eV and 25%, with differences under 50% off and 85% right in sign). RPBE met it. Trends between faces are barely tested. No measured case had a halogen, a precursor or a large ligand, or was on Mo or a silicide.", "In all 26 whole reactions that were checked against tabulated enthalpies (of metal halides, carbonyls and RuO₄), all four methods put the way from the gaseous precursor to the film too far uphill, by a mean 1.6 to 1.9 eV a molecule (47% to 57% of the mean size). Their spread doesn't show this error, and how it's shared among the steps is unknown.", "A random 162 steps were searched again on PET-MAD alone, about three times as hard and from another seed. In rev-vdW-DF2 its top was over 0.1 eV lower (about 14% of a typical barrier) in 24, and that much higher in 11. Only 10 of the lower ones were converged saddles that lead to the products, and those were at most 0.5 eV lower.", "As a test of the program alone, VASP made r²SCAN+rVV10 single points on the same structures for 1099 steps of smaller fragments without spin. Its barriers differed from our DFT code's by a mean 0.004 eV (0.6% of their mean size), and by at most 0.03."], "outcome": "The top is a saddle that was converged on DFT's forces, with a negative curvature along its mode. DFT relaxations from its two sides gave the structures before and after it. Those could stop at 0.05 eV/Å, so either may be a shelf and no true minimum.", "top_above_the_reactants_eV": {"rev-vdW-DF2": 0.07, "r²SCAN+rVV10": -0.04, "optB88-vdW": 0.14, "RPBE": 0.82, "range": "0.86 eV, 321% of their mean size (0.18 eV without RPBE)"}, "top_above_the_free_molecule_eV": {"rev-vdW-DF2": -3.32, "r²SCAN+rVV10": -4.0, "optB88-vdW": -3.21, "RPBE": -0.64, "range": "3.36 eV, 120% of their mean size (0.79 eV without RPBE)", "signs": "agree"}, "reaction_energy_eV": {"rev-vdW-DF2": -0.36, "r²SCAN+rVV10": -0.52, "optB88-vdW": -0.37, "RPBE": 0.11, "range": "0.63 eV, 185% of their mean size (0.16 eV without RPBE)", "signs": "differ, but only by RPBE's"}, "rates": {"about": "By transition-state theory, at kT/h over the highest in free energy of the top and the two sides, with no tunnelling, diffusion or count of equivalent paths. Where two fragments meet, a constant is per site, and is to be multiplied by both coverages. The adsorbate's atoms vibrate harmonically on a rigid slab, with imaginary modes and those under 50 cm⁻¹ raised to that, which understates the entropy of what is loosely bound.", "°C": [200, 300, 400], "forward": {"rev-vdW-DF2_zero_point_change_to_the_top_eV": 0.02, "rev-vdW-DF2_prefactor_over_the_top_at_300_°C_per_s": "5.1e+09", "log10_rate_constant_per_s": {"rev-vdW-DF2": [8.9, 9.0, 9.0], "r²SCAN+rVV10": [10.0, 9.9, 9.8], "optB88-vdW": [8.1, 8.3, 8.4], "RPBE": [0.9, 2.3, 3.4], "range": [9.1, 7.6, 6.4], "range_without_RPBE": [1.9, 1.6, 1.4]}}, "backward": {"rev-vdW-DF2_zero_point_change_to_the_top_eV": -0.02, "rev-vdW-DF2_prefactor_over_the_top_at_300_°C_per_s": "3.4e+11", "log10_rate_constant_per_s": {"rev-vdW-DF2": [7.3, 8.0, 8.5], "r²SCAN+rVV10": [6.7, 7.5, 8.1], "optB88-vdW": [6.4, 7.2, 7.9], "RPBE": [4.2, 5.5, 6.4], "range": [3.1, 2.5, 2.1], "range_without_RPBE": [0.9, 0.8, 0.6]}}, "from_the_gas": {"about": "Of an ideal gas that is trapped at every collision, and then either leaves or takes this step, on 15 sites a nm².", "collisions_per_site_and_s_at_10_Pa": [4400.0, 4000.0, 3700.0], "log10_chance_per_collision": {"rev-vdW-DF2": [0.0, 0.0, 0.0], "r²SCAN+rVV10": [0.0, 0.0, 0.0], "optB88-vdW": [0.0, 0.0, 0.0], "RPBE": [-3.0, -4.1, -4.9], "range": [3.0, 4.1, 4.9], "range_without_RPBE": [0.0, 0.0, 0.0]}}}, "in_rev-vdW-DF2": {"apart": {"Ir(Me-amd)(CO)2*": "Ir to 3 Ir; C to 1 Ir (×2)", "Ir(Me-amd)(CO)*": "Ir to 3 Ir; N to 1 Ir (×2); C to 1 Ir", "CO*": "C to 1 Ir"}, "along_the_path": {"before": {"eV_against_the_top_on_the_structures_mesh": -0.01, "parting_Ir1–C19_Å": 2.18, "bonded": "Ir to 3 Ir; N to 1 Ir (×2); C to 1 Ir (×2)"}, "top": {"eV_against_the_top_on_the_structures_mesh": 0.0, "parting_Ir1–C19_Å": 2.39, "bonded": "Ir to 3 Ir; N to 1 Ir (×2); C to 1 Ir (×2)"}, "after": {"eV_against_the_top_on_the_structures_mesh": -0.09, "parting_Ir1–C19_Å": 3.2, "bonded": "Ir to 3 Ir; N to 1 Ir (×2); C to 1 Ir (×2)"}}, "at_the_top": {"bonds_to_the_slab_Å": {"Ir1–Ir(s)": [2.51, 2.64, 2.92], "N6–Ir(s)": [2.08], "C7–Ir(s)": [2.16], "N12–Ir(s)": [2.12], "C19–Ir(s)": [1.9]}, "own_bonds_Å": {"Ir1–N6": 2.12, "C2–N6": 1.47, "N6–C7": 1.52, "C7–C8": 1.51, "Ir1–N12": 2.09, "C7–N12": 1.48, "N12–C13": 1.46, "Ir1–C17": 1.85, "C17–O18": 1.16, "Ir1–C19": 2.39, "C19–O20": 1.17}, "bader_charge_e": -0.23, "bader_charges_e": {"Ir1": 0.6, "C2": 0.31, "N6": -0.86, "C7": 0.43, "C8": 0.02, "N12": -0.93, "C13": 0.32, "C17": 0.91, "O18": -1.1, "C19": 0.85, "O20": -1.09}, "work_function_eV": {"clean": 5.75, "with_it": 5.12}, "d_band_centre_of_the_bonded_atoms_when_clean_eV": -2.13, "largest_move_of_a_slab_atom_Å": 0.36, "wavenumbers_cm-1": "76i 42 61 64 97 108 119 140 180 188 202 264 284 289 299 303 328 343 353 385 421 454 460 470 517 518 525 554 637 706 784 1006 1012 1062 1067 1088 1099 1122 1131 1184 1348 1377 1383 1394 1403 1414 1422 1434 1442 1864 1970 2811 2917 2928 2963 2999 3017 3020 3036 3043", "structure_Å": "Ir1 0.00 0.00 2.10; C2 -2.57 -1.49 3.07; H3 -2.40 -1.12 4.10; H4 -3.65 -1.65 2.91; H5 -2.05 -2.44 2.93; N6 -2.05 -0.53 2.09; C7 -2.61 0.89 2.11; C8 -3.56 1.20 3.24; H9 -3.89 2.25 3.16; H10 -4.45 0.57 3.18; H11 -3.08 1.06 4.23; N12 -1.33 1.62 2.11; C13 -1.22 2.87 2.86; H14 -1.96 3.61 2.49; H15 -1.40 2.68 3.93; H16 -0.21 3.28 2.72; C17 0.69 -1.05 3.46; O18 1.14 -1.72 4.30; C19 1.93 1.40 2.26; O20 2.30 1.79 3.30; Ir(s) 1.97 1.29 0.36; Ir(s) 0.69 -1.17 -0.01; Ir(s) -0.80 1.48 0.06; Ir(s) -2.14 -1.08 0.08; Ir(s) -3.48 1.28 0.17"}}, "notes": ["Whatever has over nine atoms other than H is in a wider cell than the rest. Each energy is taken against its own cell's clean slab.", "In r²SCAN+rVV10 the top lies below the reactants or the products, so the barrier is only the rise to the higher of those."], "run_times": ["a search for a fragment's poses with the learned potential PET-MAD (170 atoms): 3,272 s on 16 vCPUs (AMD EPYC).", "a search for a step's saddles with the learned potential PET-MAD (170 atoms): 2,774 s on 16 vCPUs (Intel Xeon).", "rev-vdW-DF2 search for a saddle and its ends in our DFT code, with the learned potential PET-MAD choosing the steps, 2 runs (170 atoms): 1,980 to 2,011 s each on 16 vCPUs (AMD EPYC, Intel Xeon).", "rev-vdW-DF2 relaxation of a slab in our DFT code (150 atoms): 177 s on 16 vCPUs (AMD EPYC).", "a run of our DFT code that needed more memory, 2 runs (150 to 170 atoms): 240 to 272 s each on 16 vCPUs (AMD EPYC).", "rev-vdW-DF2 single point on a slab in our DFT code, with a search for lower electronic states, 2 runs (150 to 170 atoms): 639 to 768 s each on 32 vCPUs (AMD EPYC).", "r²SCAN+rVV10 single point on a slab in our DFT code, with a search for lower electronic states, 2 runs (150 to 170 atoms): 447 to 1,010 s each on 16 vCPUs (AMD EPYC).", "optB88-vdW single point on a slab in our DFT code, with a search for lower electronic states, 2 runs (150 to 170 atoms): 182 to 204 s each on 16 vCPUs (AMD EPYC).", "RPBE single point on a slab in our DFT code, with a search for lower electronic states, 2 runs (150 to 170 atoms): 120 to 252 s each on 16 vCPUs (AMD EPYC, Intel Xeon).", "rev-vdW-DF2 single point on a slab in our DFT code, with a search for lower electronic states (150 atoms): 62 s on 16 vCPUs (AMD EPYC).", "searches for saddles and their ends with a learned potential, and not DFT (170 atoms): 24 s on one shared H100.", "rev-vdW-DF2 force constants of an adsorbate by finite differences in our DFT code, 4 runs (170 atoms): 1,586 to 2,702 s each on 16 vCPUs (AMD EPYC, Intel Xeon)."]}